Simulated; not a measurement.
{"material": "amorphous Ti₅₁W₂₂Si₁₅Nb₁₂ oxide", "nominal_atomic_percent": {"Nb": 3.66, "O": 69.51, "Si": 4.57, "Ti": 15.55, "W": 6.71}, "how_its_cells_were_made": "The learned potential PET-MAD-S 1.6 cooled 6 melts of about 100 atoms (starting temperature 3100 to 3500 K) at 68 to 76 K/ps, with its pressure corrected to DFT's, to 45% of their starting temperature, and then to 300 K in a few ps. VASP, in r²SCAN+rVV10 without spin, then relaxed each glass's atoms and volume at 0 K. Springs kept the hot anions from pairing. So fast a quench leaves more disorder than a real glass has, and the composition may really crystallise or unmix.", "cell": "Number 1 of 6. One cell's values scatter about the glass's.", "atoms_in_the_cell": {"Nb": 4, "O": 71, "Si": 4, "Ti": 16, "W": 7}, "structure": {"method": "A learned potential's quench, last relaxed in r²SCAN+rVV10 by our DFT code.", "cubic_cell_side_angstrom": 11.018, "positions_angstrom": {"Nb": [[1.96, 0.93, 4.14], [9.94, 3.23, 0.64], [3.5, 5.49, 6.97], [1.72, 8.28, 5.31]], "O": [[0.22, 4.02, 5.02], [9.7, 9.3, 9.45], [8.17, 2.8, 1.49], [10.61, 3.69, 2.33], [3.68, 5.64, 2.42], [10.62, 1.47, 0.63], [10.99, 8.81, 4.2], [1.11, 1.65, 5.82], [2.87, 5.29, 8.86], [8.53, 8.45, 4.23], [4.85, 4.1, 7.91], [6.4, 5.62, 9.27], [2.31, 7.64, 3.77], [0.13, 6.93, 9.23], [3.54, 3.11, 10.3], [5.99, 8.18, 5.77], [3.88, 0.81, 3.96], [1.11, 9.49, 7.89], [4.08, 10.43, 1.67], [4.85, 1.4, 8.74], [7.03, 5.99, 4.33], [1.79, 5.94, 0.33], [1.32, 5.37, 3.08], [2.7, 0.38, 10.39], [5.44, 3.66, 3.21], [9.11, 5.61, 5.89], [0.18, 4.12, 10.53], [6.16, 9.82, 3.36], [6.9, 8.51, 8.81], [6.84, 1.23, 3.87], [3.04, 8.11, 1.34], [1.77, 10.37, 5.27], [8.67, 4.92, 0.08], [6.52, 5.2, 1.84], [0.08, 7.5, 6.16], [10.57, 0.74, 8.34], [6.81, 4.01, 5.97], [10.44, 10.41, 6.15], [7.32, 2.91, 8.31], [0.42, 7.62, 1.9], [4.64, 7.23, 7.83], [6.06, 3.63, 10.78], [8.26, 1.49, 6.34], [7.99, 0.24, 8.67], [4.5, 5.52, 5.14], [8.93, 5.34, 8.49], [6.93, 7.55, 0.19], [0.83, 9.81, 0.07], [3.47, 8.81, 5.97], [8.09, 9.76, 6.51], [4.5, 6.19, 10.69], [9.69, 1.08, 3.85], [9.65, 9.85, 1.83], [1.27, 0.07, 2.66], [9.11, 2.65, 9.82], [8.51, 3.67, 4.2], [0.5, 4.99, 7.72], [2.62, 3.94, 6.39], [5.15, 9.96, 7.51], [1.59, 2.44, 8.49], [1.75, 2.69, 3.42], [5.72, 1.45, 1.59], [4.77, 9.05, 10.36], [10.04, 2.99, 7.24], [2.36, 8.33, 9.81], [5.28, 1.38, 6.3], [8.91, 6.88, 2.24], [9.17, 7.9, 7.43], [2.31, 6.67, 6.36], [2.96, 0.52, 7.55], [5.52, 7.3, 3.0]], "Si": [[4.58, 0.43, 7.4], [7.89, 4.9, 5.14], [0.72, 3.95, 3.48], [4.79, 8.51, 6.83]], "Ti": [[9.66, 8.81, 5.73], [3.14, 9.39, 11.01], [5.97, 2.92, 7.11], [4.72, 4.65, 9.84], [7.79, 4.45, 9.45], [5.63, 7.48, 9.93], [0.03, 10.84, 1.28], [0.87, 0.03, 6.95], [1.11, 5.4, 9.57], [9.91, 8.35, 2.79], [6.45, 3.23, 1.5], [0.84, 3.43, 6.62], [7.78, 6.24, 1.05], [10.08, 6.22, 7.33], [0.59, 8.75, 9.45], [6.67, 8.09, 4.15]], "W": [[5.17, 0.2, 2.77], [3.02, 1.72, 9.29], [9.13, 1.78, 8.21], [2.0, 6.73, 1.92], [5.15, 5.46, 3.43], [8.33, 1.85, 4.56], [8.28, 9.45, 8.29]]}}, "density": {"method": "The volume that VASP's r²SCAN+rVV10 gave after the learned potential's quench.", "known_error": "It was 4% from the measured density (root mean square) in 45 oxide glasses and dense films.", "g_per_cm3": 4.56}, "thermal_conductivity": {"method": "Calculated by the harmonic theory of Allen and Feldman, in r²SCAN+rVV10 without spin, by our plane-wave PAW DFT code. That relaxed the cell's atoms again at its volume, to 0.003 eV/Å, and found its force constants by perturbation theory, at 500 eV and Γ. They were interpolated to 4×4×4 wavevectors, with the long-ranged forces of the Born charges. A mode's diffusivity sums its couplings to the others by the heat flux, and we gave that sum's delta function a Gaussian's standard deviation of 1.2 meV, which is four spacings of the lower half of the modes. The modes have Bose–Einstein statistics, and the structure is frozen at every temperature. Anharmonicity, the long free paths of sound waves, any electrons' heat and a film's interfaces are left out.", "known_error": "It usually reads low, and it failed its check on films. For about 55 bulk oxide glasses at room temperature, it gave a median 0.8 of the measured value, and 0.65 to 1.1 for eight in ten. About a quarter of those were measured as diffusivities, which we multiplied by our own heat capacities. For 19 oxide and nitride films the median was 0.8 too, but that range was 0.5 to 1.6, and it predicted the changes between one laboratory's films no better than assuming none. In–Zn and In–Ga–Zn oxides read 0.45 to 0.75, and no oxide of Hf or Zr could be checked. Other temperatures are nearly unchecked, and the cold values can be much lower still, as Si₃N₄'s was at 100 K.", "at_300_k_w_per_m_k": 0.847, "along_x_y_and_z_at_300_k_w_per_m_k": [0.834, 0.905, 0.801], "by_temperature_w_per_m_k": {"100 K": 0.417, "150 K": 0.584, "200 K": 0.7, "250 K": 0.784, "300 K": 0.847, "400 K": 0.929, "500 K": 0.978, "600 K": 1.01}}, "dielectric_response": {"method": "Perturbation theory in r²SCAN+rVV10 by our DFT code, on a shifted 2×2×2 mesh, with the ions' part from the harmonic modes at Γ. One soft mode can dominate that part in a cell.", "known_error": "These weren't themselves checked against measurements. In 356 oxide cells both constants were a median 2% above those of a method in VASP, whose static constant erred by about 25% against measured oxides. That one was 1.6 to 1.8 times too high for five of nine films with much La or Zr, and only 0.4 to 0.6 of the four highest measured constants, those of Nb₂O₅, SrTa₂O₆, LaLuO₃ and a bismuth borate.", "electronic_dielectric_constant": 4.55, "static_dielectric_constant": 22.0, "mean_born_charges_e": {"Nb": 6.71, "O": -2.42, "Si": 3.98, "Ti": 5.35, "W": 6.22}}, "run_times": ["r²SCAN+rVV10 relaxation, perturbation theory with a field and Allen–Feldman sums in our DFT code (102 atoms): 670 s on 16 vCPUs (AMD EPYC)."]}